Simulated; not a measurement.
{"formula": "WCr5Ir6", "space_group": "P2/m", "property": "magnetic ground state among collinear orders", "method": {"name": "r²SCAN", "program": "dft", "known_error": "On metals of V to Ni other than oxides and halides in our tests, it told rightly whether a magnet has a net moment or is an antiferromagnet in 82 of 96, made strong magnets' net moments 14% too large on average, and gave moments to 13 of 22 that have no magnetic order. Its competing phases and elements may have used any of our builds. Put on one zero, their energies agreed within 0.13 meV per atom in nine of ten, but about one magnetic run in fifty ended in another state."}, "notes": ["The moments are spins alone, and a site's is that within a sphere whose radius is about 0.4 of its atom's shortest bond.", "A label such as Cr1 counts that element's sites, in the structure's order.", "The values with spin–orbit coupling rest on a further run, with no atom moved and the spins started along c. All the others leave it out.", "r²SCAN puts the magnetic metals Cr, Fe and Co too low in energy beside many of their compounds, so one that has been made can seem unstable, most of all where that element is among its competing phases.", "Plain r²SCAN's moments in the antiferromagnetic metals that we tested were about right where the measured ones are large, but 1 to 2 μB too high where those are about 2 μB or less. Plain r²SCAN also gives moments, small or large, to many metals that have no magnetic order.", "r²SCAN's large moments on Cr made several metals' volumes over 5% too large in our tests."], "caution": "Some of these results are doubtful; see the notes after them.", "values": {"magnetic_order": "antiferromagnetic", "kind_of_order_is_decided_in_this_method": true, "net_moment_μB_per_formula_unit": 0.0, "site_moments_μB": {"Cr1": [2.62, -2.62], "Cr2": [2.64, -2.64], "Cr3": [2.73, -2.73]}, "with_spin_orbit": {"sizes_of_spin_moments_μB": {"Cr": {"from": 2.6, "to": 2.72}}}, "without_it_on_the_same_k_points": {"sizes_of_spin_moments_μB": {"Cr": {"from": 2.62, "to": 2.73}}}, "list_of_orders": [{"order": "the ground state's order (spins opposed in all of the Cr1–Cr3 pairs at 2.72 Å, all of the Cr2–Cr3 pairs at 2.76 Å, all of the Cr2–Cr2 pairs at 2.84 Å and all of the Cr3–Cr3 pairs at 2.84 Å)", "energy_meV_per_magnetic_atom": -244}, {"order": "spins opposed in all of the Cr1–Cr3 pairs at 2.72 Å, all of the Cr2–Cr3 pairs at 2.76 Å, none of the Cr2–Cr2 pairs at 2.84 Å and none of the Cr3–Cr3 pairs at 2.84 Å", "energy_meV_per_magnetic_atom": -179}, {"order": "spins opposed in all of the Cr1–Cr3 pairs at 2.72 Å, half of the Cr2–Cr3 pairs at 2.76 Å, all of the Cr2–Cr2 pairs at 2.84 Å and all of the Cr3–Cr3 pairs at 2.84 Å", "energy_meV_per_magnetic_atom": -167}, {"order": "parallel spins", "energy_meV_per_magnetic_atom": 0}]}, "structure": {"cell": {"a": 4.602, "b": 5.491, "c": 6.611, "beta": 92.68}, "sites": [["W", "1a", 0, 0, 0], ["Cr", "1b", 0, 0.5, 0], ["Cr", "2m", 0.3468, 0, 0.66], ["Cr", "2n", 0.3409, 0.5, 0.667], ["Ir", "2j", 0.5, 0.2513, 0], ["Ir", "4o", 0.1566, 0.251, 0.3316]], "relaxed_in": "r²SCAN", "starting_structure": "a calculated one from the Alexandria database"}, "ground_state": {"method": "r²SCAN", "program": "dft", "energy_above_hull_meV_per_atom": 1}, "notes_on_the_results": {"notes": ["By their coarse meshes of k-points, the list's energies can be several meV off.", "Spins are opposed in all of the Cr2–Cr2 pairs at 2.60 Å and in all of the Cr3–Cr3 pairs at 2.71 Å.", "This is the lowest state found from 39 collinear starts. The list's distances and energies, per Cr, are from rougher runs with fewer k-points, on the structure relaxed from parallel spins. With the two compared states relaxed and with the full k-points, this state lies 281 meV per Cr below parallel spins. The list leaves out further states, from −166 up."]}}